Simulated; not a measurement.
{"formula": "La5Au2N2", "space_group": "Ima2", "property": "relaxed structure and formation energy", "method": {"name": "r²SCAN+rVV10", "program": "our DFT code"}, "notes": ["A learned potential took the relaxation's first steps, and DFT finished it. No distortion of lower symmetry was looked for, except any that an order of spins or orbitals brings, so the crystal may be unstable against one.", "The values with spin–orbit coupling rest on a further run, with no atom moved. All the others leave it out. In our tests on six compounds, our DFT code and VASP differed by 0.01 eV per atom on average in the coupling's effect on the formation energy.", "The hull is built from a list of measured and predicted phases of these elements, in the same method. Most of those were relaxed by a learned potential and then loosely by DFT, which in a few left the potential's cell as it was.", "In our tests the cohesive energies of 22 transition metals missed by 0.4 eV per atom on average, and a compound carries its elements' errors in proportion.", "The states at the Fermi level are averaged over about 0.1 eV.", "A label such as La1 counts that element's sites, in the structure's order.", "The formation energy is relative to double hcp La, fcc Au and N₂ molecules.", "Our list of phases has no other structure of this formula, so none was compared."], "values": {"formation_energy_eV_per_atom": -1.065, "energy_above_hull_meV_per_atom": 62, "cohesive_energy_eV_per_atom": 5.33, "band_gap_eV": 0.0, "states_at_fermi_level_per_eV_per_atom": 0.67, "unenhanced_sommerfeld_coefficient_mJ_per_K2_per_mol_of_atoms": 1.57, "density_g_per_cm3": 7.76, "volume_Å3_per_atom": 26.56, "magnetic_order": "none", "formation_energy_with_spin_orbit_eV_per_atom": -1.081, "band_gap_with_spin_orbit_eV": 0.0, "states_at_fermi_level_with_spin_orbit_per_eV_per_atom": 0.66, "dimensions_of_bonding": 3, "is_polar": true, "nearest_neighbours_Å": {"La–N": 2.33, "La–Au": 3.05}, "neighbours": {"La1": "2 N at 2.41 and 2.45 Å (126° apart), 2 Au at 3.05 Å and 6 La (2 at 3.80, 2 at 3.85 and 2 at 3.93 Å)", "La2": "2 N at 2.54 and 2.55 Å (167° apart), 4 Au (2 at 3.13, 1 at 3.29 and 1 at 3.30 Å) and 8 La at 3.52 to 3.80 Å", "La3": "2 N at 2.33 and 2.70 Å (140° apart), 3 Au (1 at 3.10, 1 at 3.34 and 1 at 3.85 Å) and 6 La at 3.60 to 3.85 Å", "Au": "8 La (7 at 3.05 to 3.34 and 1 at 3.85 Å)", "N1": "6 La (2 at 2.54, 2 at 2.55 and 2 at 2.70 Å) [NLa₆ octahedron, angles 87 to 96°]", "N2": "4 La (2 at 2.33, 1 at 2.41 and 1 at 2.45 Å) [NLa₄ tetrahedron, angles 106 to 121°]"}, "shortest_distances_of_other_pairs_Å": {"Au–Au": 3.93}, "lowest_mixture_of_other_formulas": [{"formula": "La3AuN", "space_group": "Pnma", "share_of_atoms": 0.556, "formation_energy_eV_per_atom": -1.044, "structure_is_from": "OQMD"}, {"formula": "LaAu", "space_group": "Cmcm", "share_of_atoms": 0.222, "formation_energy_eV_per_atom": -0.87, "structure_is_from": "the Materials Project"}, {"formula": "LaN", "space_group": "I4mm", "share_of_atoms": 0.222, "formation_energy_eV_per_atom": -1.593, "structure_is_from": "our own calculations"}], "energy_above_that_mixture_meV_per_atom": 62}, "structure": {"cell": {"a": 18.721, "b": 7.268, "c": 7.028}, "sites": [["La", "4b", 0.25, 0.1289, 0], ["La", "8c", 0.0153, 0.2431, 0.1407], ["La", "8c", 0.1416, 0.5639, 0.9205], ["Au", "8c", 0.1046, 0.5221, 0.3827], ["N", "4a", 0, 0, 0.3992], ["N", "4b", 0.25, 0.0754, 0.3445]], "relaxed_in": "r²SCAN+rVV10", "before_relaxation": {"source": "a calculated one from the Alexandria database", "space_group": "Ima2", "cell": {"a": 18.767, "b": 7.331, "c": 7.103}, "sites": [["La", "4b", 0.25, 0.1341, 0], ["La", "8c", 0.0152, 0.243, 0.1342], ["La", "8c", 0.1413, 0.5637, 0.9124], ["Au", "8c", 0.1054, 0.5219, 0.3741], ["N", "4a", 0, 0, 0.3888], ["N", "4b", 0.25, 0.0744, 0.3388]]}}, "notes_on_the_results": {"notes": ["The LaN in the mixture lies 10 meV per atom below a measured form, which is in space group Fm-3m (COD 1537959).", "No lower state came from starting with parallel or opposed spins."], "on_the_method": {"known_error": "On compounds with a large volume per atom in our tests, it missed measured formation enthalpies by 0.06 eV per atom and volumes by 1.7% on average. Its competing phases and elements may have used any of our builds. Put on one zero, their energies agreed within 0.13 meV per atom in nine of ten, but about one magnetic run in fifty ended in another state."}}, "run_times": {"relaxation_and_ground_state": ["The learned potential PET-MAD, first guess at the structure, which DFT may not use (18 atoms): 9 s on 4 vCPUs (Intel Xeon).", "Our DFT code, r²SCAN+rVV10 single point (18 atoms, 24 k-points, spin-polarised): 1.9 min on 4 vCPUs (Intel Xeon).", "Our DFT code, r²SCAN+rVV10 single point, 12 runs (18 atoms): from 20 s to 88 s (both of those: 75 k-points, spin-polarised, light settings) on 16 vCPUs, summing to 10 min.", "Our DFT code, r²SCAN+rVV10 relaxation (18 atoms, 120 k-points, 6 steps): 29 s on 16 vCPUs (AMD EPYC).", "Our DFT code, r²SCAN+rVV10 single point with band energies (18 atoms, 120 k-points, bands at 108 k-points): 1.9 min on 16 vCPUs (Intel Xeon).", "Our DFT code, r²SCAN+rVV10 single point with density of states (18 atoms, 48 k-points, 384-point k-mesh for the density of states): 64 s on 16 vCPUs (Intel Xeon).", "Our DFT code, r²SCAN+rVV10+SOC single point with density of states (18 atoms, 48 k-points, 384-point k-mesh for the density of states): 3.6 min on 16 vCPUs (Intel Xeon).", "Together these used 4.7 vCPU-hours."]}}